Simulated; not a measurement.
{"formula": "Ge2SeS", "space_group": "P2_1/m", "property": "self-trapping of a carrier as a small polaron", "of": {"carrier": "hole"}, "method": {"name": "r²SCAN+rVV10 supercell at one k-point, searched from several distortions in PBEsol, with the carrier's self-interaction avoided by taking its energy from an orbital of the distorted, neutral cell and its forces from a run with a twentieth of it", "program": "VASP 6.6.1, with our DFT code for the permittivities", "known_error": "In 34 cases in oxides and halides, of which only three were free holes, it agreed with measurement on whether a carrier traps itself."}, "notes": ["A starting distortion around a single atom was calculated for Ge, Se and S.", "The remaining notes are on the crystal's structure and ground state.", "The gap in r²SCAN+rVV10 is typically 20 to 30% too narrow, by our tests."], "structure": {"cell": {"a": 4.499, "b": 3.708, "c": 10.725, "beta": 90.54}, "sites": [["Ge", "2e", 0.1103, 0.25, 0.3669], ["Ge", "2e", 0.3631, 0.25, 0.8847], ["Se", "2e", 0.5082, 0.25, 0.6536], ["S", "2e", 0.9856, 0.25, 0.1462]], "relaxed_in": "r²SCAN+rVV10", "starting_structure": "an ordered model of a disordered alloy, made by putting other elements into a structure from the Materials Project or the Crystallography Open Database and relaxing it with the learned potential PET-OMat"}, "values": {"trapping_energy_eV": 0.0}, "ground_state": {"method": "r²SCAN+rVV10", "program": "our DFT code", "energy_above_hull_meV_per_atom": 30, "magnetic_order": "none"}, "repeats": [{"of": "the study of self-trapping", "report": ["Self-trapping wasn't repeated, since no localised state was found."]}], "notes_on_the_results": {"notes": ["The supercell has 48 atoms, and its images lie 9.7 Å apart. In that cell, at one mean-value k-point, away from Γ, VASP relaxed eight starting distortions with PBEsol, in which none bound the hole, and then the likeliest of them with r²SCAN+rVV10. In r²SCAN+rVV10, at that k-point, the undistorted cell's highest filled orbital is 34% on Se, 34% on Ge and 33% on S, counting only what lies within spheres about the atoms.", "No self-trapped hole was found. From the likeliest starting structure it spread too far to count as localised in both functionals, even when the forces that it exerts on the atoms were artificially increased. So the trapping energy is given as 0. A large polaron, wider than the cell, isn't ruled out."]}, "run_times": {"this_property": ["Our DFT code, r²SCAN single point, 2 runs (8 atoms): 7 s (60 k-points) and 12 s (200 k-points) on 4 vCPUs (AMD EPYC).", "Our DFT code, r²SCAN single point with band energies, 2 runs (8 atoms, 60 k-points): 6 s (bands at 24 k-points) and 16 s (bands at 110 k-points) on 4 vCPUs (AMD EPYC).", "Our DFT code, r²SCAN DFPT Γ-point phonons, permittivity and Born charges with their ground state (8 atoms, 120 k-points, 360-point k-mesh for the density and further k-points of its own for the field's response): 2.0 min on 16 vCPUs (AMD EPYC)."]}}